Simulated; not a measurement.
{"property": "core-level binding energies and their shifts (XPS)", "surface": "Ru(0001), with a quarter layer of O in hcp hollows (2×2)", "species": "InMe3 (trimethylindium), adsorbed whole. Its In is bonded to 3 Ru of the surface, in a hollow with no atom of the next layer beneath it.", "structure_from": "r²SCAN+rVV10 in our DFT code relaxed it, after a search with a learned potential. It's the lowest structure found in which the adsorbate stays whole, but the search also met a lower product of a reaction. In that functional it lies at -1.43 eV from the clean slab and the free adsorbate.", "series": ["Core levels after adsorption of the compounds MMe3 on Ru(0001), with a quarter layer of O in hcp hollows (2×2), changing the central atom M", "Core levels after adsorption of InMe3 on metals with adsorbed O, changing the metal, with its usual cover of O", "Core levels after adsorption of InMe3 on the metals, nitrides and oxides that meet in selective deposition, changing the surface", "Core levels after adsorption of InMe3 on Ru(0001), changing how the surface is ended"], "slab": "The slab was cut from the bulk crystal, with 4 atomic layers. The lowest 2 are held at the bulk's places. Here its cell has 64 Ru, 4 O, In, 3 C and 9 H in all, on 1.01 nm², which makes 0.99 of the added species per nm².", "definition": "A binding energy is the energy that takes one electron out of that atom's core shell, with the other electrons relaxed and the nuclei held, as in the main line of an X-ray photoelectron spectrum (XPS). It counts from the Fermi level. For a shift from a gas, the clean face's work function is added. A shift is this line less the other, so that a positive one is a higher binding energy. Its initial-state part is the change in the depth of the shell's Kohn–Sham level without a hole, and its final-state part is the rest, which is negative where the hole is better screened. Satellites, multiplets and vibrations are left out.", "method": "Plane-wave PAW DFT in VASP 6.6.1, in r²SCAN, RPBE and PBEsol, all on that one structure, with a cutoff of 450 eV, real-space projectors, Gaussian smearing of 0.15 eV, a shifted 3×3 mesh, and the Coulomb kernel cut off across the vacuum. The PAW files are Ru, O, In_d, C and H. Each energy is the difference of two self-consistent total energies, with and without the hole (ΔSCF). The hole is spherical and has no spin, and the rest of the core is frozen. The runs have no spin. The electron goes to the Fermi level. Our own classical correction, for a charge and its mirror image with the calculated dipole, takes out the repulsion of the hole's periodic images. Charges are Bader's, from critic2, and count the hole's own. They're only a rough guide to a shift, since a hole makes its atom's basin swell, and the border between two atoms of one element moves easily. So a species' gain of Bader electrons overstates what the hole draws from the slab, most of all where its atom is bonded to the surface. A bond here is a distance within about 0.4 Å of the sum of two covalent radii.", "scale": "The calculation gives only differences, so each functional is made to match one measured line of each element, which no shift depends on: In 3d5/2 at 443.9 eV from the Fermi level in indium (as given by the X-Ray Data Booklet); C 1s at 290.84 eV in CH4 gas (as given by Wang and Chong, 2025); Ru 3d5/2 at 280 eV from the Fermi level in ruthenium (as given by the X-Ray Data Booklet).", "known_errors": "Our lab check was on faces of metals, clean and with atoms or small molecules. r²SCAN missed 19 measured shifts of the substrate's own top atoms by 0.07 eV on average, or 20% of their mean size (RPBE by 0.06 eV and PBEsol by 0.06 eV), and by 0.1 at most, and had the right sign in 15 of the 15 of 0.2 eV or more. It missed 34 binding energies by 0.20 eV on average, or 0.05% (RPBE by 0.26 eV and PBEsol by 0.27 eV), and by 0.7 at most. In a change of those from one species or surface to another it missed by 0.29 eV, or 23% of the changes' mean size. That met our own marks. It had no case like this one, with such a species on this sort of substrate, so these values' errors may be larger. The scale of In is set in a metallic crystal, and carries over to other materials less well. On such scales r²SCAN's binding energies of gases were off from measurements by -0.1 to +0.1 eV for Sn, -1.2 to -0.3 eV for Ti, -1.1 to -0.3 eV for Cr, +0.3 to +0.4 eV for Fe and +0.2 to +0.9 eV for Co (at most 0.3%), and no other element was tested. A distance between such a line and another element's has that error too, and shifts between like compounds should be surer. On the molecules by which we chose the PAW files, r²SCAN's shifts differed on average from those of all-electron PySCF, whose whole core relaxes, by 0.04 eV for In (2%; 3 molecules; 0.08 eV in the final-state part alone), 0.05 eV for C (1%; 10 molecules; 0.03 eV in the final-state part alone) and 0.34 eV for Ru (5%; 3 molecules; 0.07 eV in the final-state part alone). In tests on Al, Cu or Ru, a line moved by 0.02 eV on average and 0.07 at most with the holes twice as far apart, at the same coverage (6 holes, in PBEsol); by 0.01 eV on average and 0.02 at most with a finer k-mesh (6 holes, in PBEsol); by 0.04 eV on average and 0.14 at most with a cutoff of 600 eV and exact projectors (6 holes, in r²SCAN). At the top of a tall species the holes' distance moved one by 0.11 eV. No thicker slab of a metal was tested. No shift of a surface species from a free molecule was checked against measurements, and such a one also has the error of the face's vacuum level. The lines are for this coverage, and include the field of the species in the other cells. In three PBEsol tests outside metals, a quarter of the coverage moved a line by 0.14 to 0.37 eV, or 14 to 27% of the species' change to the vacuum level. A line also depends on its structure: bonds 0.02 Å shorter moved one molecule's Hf 4f by 0.22 eV.", "substrate": {"about": "Its own lines are of a hole in a supercell of 96 atoms of the bulk crystal, at the slab's calculated lattice. The scales' crystals have lattices of their own, so even a pure metal's line can differ a little from the one that sets its scale.", "binding_energy_eV": {"Ru 3d5/2": {"r²SCAN": 279.99, "RPBE": 280.0, "PBEsol": 279.99}}, "clean_face's_work_function_eV": {"r²SCAN": 5.21, "RPBE": 5.02, "PBEsol": 5.3}, "work_function_with_the_species_in_r²SCAN_eV": 4.85}, "lines": [{"line": "In 3d5/2", "atom": "In1", "which_is": "In in InMe3, bonded to 3 C, and to 3 Ru of the surface", "atoms_like_it_with_itself": 1, "bond_lengths_ang": {"C": [2.22, 2.22, 2.22], "surface Ru": [3.02, 3.02, 3.03]}, "height_over_the_clean_face's_outermost_heavy_atom_ang": 1.5, "binding_energy_eV": {"r²SCAN": 443.03, "RPBE": 443.06, "PBEsol": 443.05}, "shifts": [{"from": "free InMe3's In bonded to 3 C", "eV": {"r²SCAN": -2.25, "RPBE": -2.31, "PBEsol": -2.15}, "initial-state_part_in_r²SCAN_eV": 0.46, "final-state_part_in_r²SCAN_eV": -2.71}], "in_r²SCAN": {"bader_charge_without_and_with_the_hole_e": [1.08, 1.28], "species'_gain_of_bader_electrons_with_the_hole": 0.66, "correction_for_the_hole's_images_already_included_eV": -0.02}}, {"line": "C 1s", "atom": "C2", "which_is": "C in InMe3, bonded to 3 H and In", "atoms_like_it_with_itself": 3, "bond_lengths_ang": {"H": [1.09, 1.09, 1.11], "In": [2.22]}, "height_over_the_clean_face's_outermost_heavy_atom_ang": 1.8, "binding_energy_eV": {"r²SCAN": 282.54, "RPBE": 282.61, "PBEsol": 282.63}, "shifts": [{"from": "free InMe3's C bonded to 3 H and In", "eV": {"r²SCAN": -1.6, "RPBE": -1.7, "PBEsol": -1.54}, "initial-state_part_in_r²SCAN_eV": 0.89, "final-state_part_in_r²SCAN_eV": -2.49}], "in_r²SCAN": {"bader_charge_without_and_with_the_hole_e": [-0.37, -1.19], "species'_gain_of_bader_electrons_with_the_hole": 0.46, "correction_for_the_hole's_images_already_included_eV": -0.06}}, {"line": "Ru 3d5/2", "atom": "Ru3", "which_is": "surface Ru bonded to O and 9 Ru, and to In of the species", "atoms_like_it_with_itself": 3, "bond_lengths_ang": {"O": [2.01], "Ru": "2.56 to 2.85", "species In": [3.03]}, "height_over_the_clean_face's_outermost_heavy_atom_ang": -1.2, "binding_energy_eV": {"r²SCAN": 280.06, "RPBE": 280.05, "PBEsol": 280.06}, "shifts": [{"from": "the substrate's own line", "eV": {"r²SCAN": 0.07, "RPBE": 0.06, "PBEsol": 0.07}, "initial-state_part_in_r²SCAN_eV": 0.13, "final-state_part_in_r²SCAN_eV": -0.06}], "in_r²SCAN": {"bader_charge_without_and_with_the_hole_e": [0.2, -0.12], "correction_for_the_hole's_images_already_included_eV": 0.0}}], "agreement_of_the_functionals": {"shifts_whose_sign_they_agree_on": 2, "shifts_whose_sign_they_disagree_on": 0, "other_shifts_within_0.1_eV_of_zero_in_one_or_more": 1, "their_mean_span": "0.11 eV, or 9% of the shifts' mean size"}, "clean_face's_top_atoms'_binding_energies_in_r²SCAN_eV": ["Ru bonded to O and 9 Ru, 1.1 Å deep: 280.10", "Ru bonded to 9 Ru, 1.2 Å deep: 279.49", "Ru bonded to 12 Ru, 3.2 Å deep: 280.20"], "structure": {"about": "In Å, with z along the outward normal. The atoms with lines are numbered, and the rest of the species and the slab's nearest atoms follow.", "cell_ang": [[10.788, 0.0, 0.0], [-5.394, 9.343, 0.0], [0.0, 0.0, 21.0]], "atoms": ["In1 0.00 0.00 0.00", "C2 0.11 2.19 0.35", "Ru3 -0.01 -1.48 -2.64", "H -0.40 2.48 1.27", "H -0.42 2.73 -0.46", "H 1.15 2.51 0.38", "C 1.84 -1.19 0.35", "H 2.57 -1.02 -0.46", "H 1.59 -2.25 0.40", "H 2.35 -0.88 1.27", "C -1.95 -0.99 0.38", "H -1.93 -1.58 1.30", "H -2.74 -0.24 0.42", "H -2.17 -1.71 -0.43", "O -0.01 -3.14 -1.50", "Ru -0.01 3.11 -2.69", "Ru 2.68 -1.56 -2.69", "Ru -2.70 -1.56 -2.69", "Ru -1.33 -0.77 -4.70", "Ru 1.32 -0.77 -4.71", "Ru -1.29 0.73 -2.64", "Ru 1.27 0.74 -2.64", "O -8.08 1.56 -1.50", "O 2.68 -7.78 -1.50", "Ru 0.00 -3.12 -4.77", "Ru 1.42 -3.95 -2.62", "Ru -1.43 -3.95 -2.62", "Ru -6.66 0.73 -2.62", "Ru 2.68 -6.14 -2.62", "Ru -2.70 -6.14 -2.62", "Ru -4.14 0.74 -2.62", "Ru -5.40 -1.47 -2.61", "Ru 3.96 -3.94 -2.61"]}, "run_times": ["the ground state of a slab in VASP, in PBEsol and then RPBE and then r²SCAN (81 atoms): 2,085 s on 16 vCPUs (AMD EPYC).", "a core hole of a slab in VASP, in PBEsol and then RPBE and then r²SCAN, 3 runs (81 atoms): 1,491 to 2,014 s each on 16 vCPUs (AMD EPYC)."]}